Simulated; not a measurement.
{"formula": "Mg2Sb", "space_group": "P4/nmm", "property": "band gap", "method": {"name": "HSE06, without phonons or spin–orbit coupling, but for the values that name the coupling", "program": "dft", "known_error": "In our tests HSE06 closed several narrow gaps, of up to 0.3 eV, and an optical one of 0.75 eV. A zero can also be false where the real crystal has a lower symmetry."}, "caution": "The crystal's structure or ground state is in some doubt; see the notes after the results.", "structure": {"origin_choice": 2, "cell": {"a": 4.451, "c": 7.244}, "sites": [["Mg", "2a", 0.75, 0.25, 0], ["Mg", "2c", 0.25, 0.25, 0.3308], ["Sb", "2c", 0.25, 0.25, 0.7319]], "relaxed_in": "r²SCAN", "starting_structure": "a calculated one from the Alexandria database"}, "values": {"band_gap_eV": 0.0, "band_gap_with_spin_orbit_eV": 0.0}, "ground_state": {"method": "r²SCAN", "program": "dft", "energy_above_hull_meV_per_atom": 143, "band_gap_eV": 0.0, "band_gap_with_spin_orbit_eV": 0.0, "magnetic_order": "none"}, "notes_on_the_results": {"notes": ["When HSE06 is made self-consistent with spin–orbit coupling, there is still no gap.", "The remaining notes are on the crystal's structure and ground state.", "Another structure of this formula, one built by analogy in space group I4/mmm, lies 67 meV per atom below the crystal."]}, "run_times": {"this_property": ["HSE06 single point with band energies (6 atoms, 108 k-points, bands at 8 k-points): 26 s on 16 vCPUs (Intel Xeon).", "r²SCAN+SOC single point with band energies (6 atoms, 192 k-points, with a search for the band edges over many further k-points): 10 s on 16 vCPUs (Intel Xeon).", "HSE06+SOC single point with band energies (6 atoms, 108 k-points, bands at 3 k-points): 3.1 min on 16 vCPUs (Intel Xeon).", "Together these used 59 vCPU-minutes."]}}